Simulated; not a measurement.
{"formula": "Ca2ScGaSe5", "space_group": "Cmc2_1", "property": "electric field gradients and quadrupole couplings", "method": {"name": "r²SCAN", "program": "dft", "known_error": "In our tests on 74 crystals, 83 quadrupole couplings of various elements lay typically 10% from the measured ones, and within 25% four times in five, though small ones can be far off."}, "notes": ["The gradients are for atoms at rest. Vzz is the tensor's principal value of largest size. A coupling is the size of eQVzz/h, for the isotope's tabulated quadrupole moment Q (Stone, IAEA, INDC(NDS)-0833, 2021). A site's number counts its element's sites in the structure's order.", "The remaining notes are on the crystal's structure and ground state.", "The gap in r²SCAN is typically 20 to 30% too narrow, by our tests."], "caution": "Some of these results are doubtful; see the notes after them.", "structure": {"cell": {"a": 3.924, "b": 17.769, "c": 12.481}, "sites": [["Ca", "4a", 0, 0.1169, 0], ["Ca", "4a", 0, 0.1285, 0.3555], ["Sc", "4a", 0, 0.209, 0.6496], ["Ga", "4a", 0, 0.441, 0.2432], ["Se", "4a", 0, 0.0479, 0.6297], ["Se", "4a", 0, 0.2899, 0.0036], ["Se", "4a", 0, 0.3104, 0.3045], ["Se", "4a", 0, 0.3559, 0.673], ["Se", "4a", 0, 0.4973, 0.9082]], "relaxed_in": "r²SCAN", "starting_structure": "a calculated one from the Alexandria database"}, "values": {"sites": {"Ca1": {"Vzz_1e21_V_per_m2": 1.25, "asymmetry": 0.96, "isotope": "43Ca", "quadrupole_coupling_size_MHz": 1.23, "highest_NQR_line_MHz": 0.238}, "Ca2": {"Vzz_1e21_V_per_m2": -1.21, "asymmetry": 0.77, "isotope": "43Ca", "quadrupole_coupling_size_MHz": 1.19, "highest_NQR_line_MHz": 0.239}, "Sc": {"Vzz_1e21_V_per_m2": 0.56, "asymmetry": 0.51, "isotope": "45Sc", "quadrupole_coupling_size_MHz": 2.97, "highest_NQR_line_MHz": 0.618}, "Ga": {"Vzz_1e21_V_per_m2": -4.58, "asymmetry": 0.74, "Vzz_axis": "towards a neighbouring Se", "isotope": "69Ga", "quadrupole_coupling_size_MHz": 19.0, "highest_NQR_line_MHz": 10.3}, "Se1": {"Vzz_1e21_V_per_m2": 18.7, "asymmetry": 0.94}, "Se2": {"Vzz_1e21_V_per_m2": -3.93, "asymmetry": 0.29}, "Se3": {"Vzz_1e21_V_per_m2": 12.7, "asymmetry": 0.01}, "Se4": {"Vzz_1e21_V_per_m2": 4.43, "asymmetry": 0.36}, "Se5": {"Vzz_1e21_V_per_m2": 21.9, "asymmetry": 0.21}}}, "ground_state": {"method": "r²SCAN", "program": "dft", "energy_above_hull_meV_per_atom": 36, "magnetic_order": "none"}, "notes_on_the_results": {"notes": ["By Löwdin's projections, Ga's p orbital along the axis of Vzz holds 0.63 electrons, and the two across it 0.59 each on average. These counts move charge from anions to cations, so they compare only between sites with like neighbours, and to about 0.03 electron. In our tests an imbalance of under 0.2 electron followed the gradient poorly.", "Where the asymmetry is near 1, Vzz's sign and axis say little."]}, "run_times": {"this_property": ["r²SCAN single point with electric field gradients (18 atoms, 120 k-points): 65 s on 4 vCPUs (AMD EPYC).", "r²SCAN single point (18 atoms, 120 k-points): 85 s on 4 vCPUs (AMD EPYC).", "Together these used 10 vCPU-minutes."]}}